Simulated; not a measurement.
{"formula": "CaMg3", "space_group": "Fm-3m", "property": "relaxed structure and formation energy", "method": {"name": "r²SCAN", "program": "dft", "known_error": "On alloys and other crystals with few anions or none in our tests, it missed measured formation enthalpies by 0.05 eV per atom and volumes by 1.5% on average. Its competing phases and elements may have used any of our builds. Put on one zero, their energies agreed within 0.13 meV per atom in nine of ten, but about one magnetic run in fifty ended in another state."}, "notes": ["The hull is built from a list of measured and predicted phases of these elements, in the same method. Most of those were relaxed by a learned potential and then loosely by DFT, which in a few left the potential's cell as it was.", "The states at the Fermi level are averaged over about 0.1 eV.", "A label such as Mg1 counts that element's sites, in the structure's order.", "The formation energy is relative to fcc Ca and hcp Mg.", "The relaxed crystal is itself among the listed phases, one from the Materials Project."], "caution": "Some of these results are doubtful; see the notes after them.", "structure": {"cell": {"a": 7.462}, "sites": [["Ca", "4a", 0, 0, 0], ["Mg", "4b", 0.5, 0.5, 0.5], ["Mg", "8c", 0.25, 0.25, 0.25]], "relaxed_in": "r²SCAN", "before_relaxation": {"source": "a calculated one from the Materials Project", "space_group": "I4/mmm", "cell": {"a": 5.475, "c": 6.983}, "sites": [["Ca", "2a", 0, 0, 0], ["Mg", "2b", 0, 0, 0.5], ["Mg", "4d", 0, 0.5, 0.25]]}}, "values": {"formation_energy_eV_per_atom": -0.054, "energy_above_hull_meV_per_atom": 44, "cohesive_energy_eV_per_atom": 1.86, "band_gap_eV": 0.0, "states_at_fermi_level_per_eV_per_atom": 0.46, "unenhanced_sommerfeld_coefficient_mJ_per_K2_per_mol_of_atoms": 1.09, "density_g_per_cm3": 1.81, "volume_Å3_per_atom": 25.97, "magnetic_order": "none", "dimensions_of_bonding": 3, "is_polar": false, "nearest_neighbours_Å": {"Ca–Mg": 3.23, "Mg–Mg": 3.23}, "neighbours": {"Ca": "14 Mg (8 at 3.23 and 6 at 3.73 Å)", "Mg1": "8 Mg at 3.23 Å and 6 Ca at 3.73 Å", "Mg2": "4 Ca at 3.23 Å and 4 Mg at 3.23 Å"}, "lowest_mixture_of_other_formulas": [{"formula": "CaMg2", "space_group": "P6_3/mmc", "share_of_atoms": 0.75, "formation_energy_eV_per_atom": -0.131, "structure_is_from": "the Materials Project"}, {"formula": "Mg", "share_of_atoms": 0.25}], "energy_above_that_mixture_meV_per_atom": 44}, "notes_on_the_results": {"notes": ["DFT reaches this structure both by itself and after a learned potential has taken the relaxation's first steps. No distortion of lower symmetry was looked for, except any that an order of spins or orbitals brings, so the crystal may be unstable against one.", "The crystal's relaxation began in space group I4/mmm with 4 atoms in the primitive cell, and ended within 0.03 Å of the higher symmetry of space group Fm-3m.", "Learned potentials relaxed some other structures of this formula and put them higher, and DFT didn't calculate them, so one may still be lower. The nearest are in space groups P6_3/mmc and Pm-3m, and are estimated to lie about 10 and 35 meV per atom higher.", "No lower state came from starting with parallel or opposed spins."]}, "run_times": {"relaxation_and_ground_state": ["The learned potential PET-MAD, first guess at the structure, which DFT may not use (4 atoms): 5 s on 4 vCPUs (AMD EPYC).", "r²SCAN single point, 8 runs: from 6 s (4 atoms, 7×7×7 k-mesh, light settings) to 10 s (4 atoms, 7×7×7 k-mesh, spin-polarised, light settings) on 4 vCPUs (Intel Xeon), summing to 66 s.", "r²SCAN single point (8 atoms, 256 k-points, spin-polarised, light settings): 6 s on 16 vCPUs (Intel Xeon).", "r²SCAN relaxation, 4 runs (4 atoms): from 5 s (5×5×5 k-mesh, 2 steps) to 9 s (5×5×5 k-mesh, 5 steps) on 4 vCPUs (Intel Xeon), summing to 29 s.", "r²SCAN relaxation (4 atoms, 2,025 k-points, 5 steps): 10 s on 16 vCPUs (Intel Xeon).", "r²SCAN single point with band energies (4 atoms, 432 k-points, bands at 194 k-points): 17 s on 4 vCPUs (Intel Xeon).", "Together these used 12 vCPU-minutes."]}}